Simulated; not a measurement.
{"formula": "C16H38I2N4O2", "space_group": "P-1", "property": "orbital make-up of the electronic states", "method": {"name": "r²SCAN+rVV10, with Löwdin's projections of the states", "program": "our DFT code", "known_error": "In our tests on 61 crystals, our DFT code and VASP agreed within 0.05 eV on a centre and 1 point on a share nine times in ten, but another choice of orbitals often changes a share by 10 to 60% of itself, and typically moves a centre by 0.1 eV, or by 0.3 for an early metal's d and 0.7 for a metal's p."}, "notes": ["Our DFT code projects the states on free atoms' orbitals, made orthogonal by Löwdin's method, and our own script averages over energy, so counts and shares are approximate.", "A shell's centre is the mean energy of the middle 80% of its filled states, over all its element's atoms, and its marks are the means around their 10% and 90% points. Its count includes its share of the bonds, so a formally empty shell has one too.", "Energies are from the valence-band top, and states are counted down to −12 eV. A shell may have gaps between its marks, so its centre is a mean and needn't be a level. Weight in a distant band can pull a mark far out, and the centre too.", "The shares of the highest filled and the lowest empty state are means over any states that are degenerate with them. Those within 0.3 eV can differ, since a flatter band nearby can outweigh that state.", "The rest of the states lies in shells that aren't named, such as most elements' outer s, or in no orbital, as between the atoms.", "These states are calculated without spin–orbit coupling, which would split I 5p.", "The remaining notes are on the crystal's structure and ground state.", "In a crystal of molecules, the gap in r²SCAN+rVV10 was typically 35 to 45% narrower than by G₀W₀ in our tests.", "With spin–orbit coupling a gap in r²SCAN+rVV10 is usually too narrow, so it needn't be nearer the real one than the gap without."], "caution": "Some of these results are doubtful; see the notes after them.", "structure": {"cell": {"a": 8.445, "b": 8.52, "c": 8.604, "alpha": 76, "beta": 65.67, "gamma": 74.51}, "sites": [["C", "2i", 0.044, 0.3291, 0.2088], ["C", "2i", 0.1248, 0.6881, 0.6374], ["C", "2i", 0.218, 0.2812, 0.2389], ["C", "2i", 0.2211, 0.3866, 0.3573], ["C", "2i", 0.2501, 0.972, 0.2403], ["C", "2i", 0.2778, 0.8065, 0.3498], ["C", "2i", 0.2864, 0.5834, 0.6662], ["C", "2i", 0.3722, 0.2972, 0.0669], ["H", "2i", 0.0244, 0.768, 0.1361], ["H", "2i", 0.035, 0.4577, 0.1464], ["H", "2i", 0.0491, 0.2603, 0.1135], ["H", "2i", 0.1286, 0.9921, 0.2162], ["H", "2i", 0.1217, 0.3665, 0.4868], ["H", "2i", 0.1195, 0.1076, 0.4424], ["H", "2i", 0.1872, 0.8027, 0.9786], ["H", "2i", 0.1956, 0.5154, 0.3013], ["H", "2i", 0.2759, 0.5899, 0.7955], ["H", "2i", 0.2898, 0.4543, 0.6638], ["H", "2i", 0.3069, 0.7127, 0.2696], ["H", "2i", 0.3425, 0.0797, 0.3689], ["H", "2i", 0.3613, 0.9794, 0.1176], ["H", "2i", 0.3511, 0.3572, 0.3672], ["H", "2i", 0.3641, 0.2366, 0.9727], ["H", "2i", 0.3941, 0.7949, 0.381], ["H", "2i", 0.3668, 0.4282, 0.0162], ["H", "2i", 0.4091, 0.6188, 0.5715], ["H", "2i", 0.4984, 0.2467, 0.0835], ["O", "2i", 0.1442, 0.7148, 0.072], ["N", "2i", 0.1183, 0.7867, 0.5013], ["N", "2i", 0.2356, 0.1053, 0.3321], ["I", "2i", 0.2809, 0.045, 0.745]], "relaxed_in": "r²SCAN+rVV10", "starting_structure": "a measured one from the Crystallography Open Database"}, "values": {"filled_shells": {"C 2p": {"electrons_per_atom": 2.9, "centre_eV": -5.21, "lower_mark_eV": -8.3, "upper_mark_eV": -3.0}, "H 1s": {"electrons_per_atom": 0.6, "centre_eV": -5.51, "lower_mark_eV": -9.4, "upper_mark_eV": -3.2}, "O 2p": {"electrons_per_atom": 5.0, "centre_eV": -4.06, "lower_mark_eV": -7.5, "upper_mark_eV": -1.7}, "N 2p": {"electrons_per_atom": 3.6, "centre_eV": -5.81, "lower_mark_eV": -10.2, "upper_mark_eV": -1.2}, "I 5p": {"electrons_per_atom": 5.7, "centre_eV": -0.42, "lower_mark_eV": -0.9, "upper_mark_eV": -0.1}}, "shares_within_0.3_eV_of_the_valence_band_top_percent": {"I 5p": 91, "O 2p": 2, "C 2p": 2, "N 2p": 2, "H 1s": 1, "the rest": 1}, "shares_within_0.3_eV_of_the_conduction_band_bottom_percent": {"C 2p": 47, "N 2p": 30, "H 1s": 17, "the rest": 6}, "shares_of_the_highest_filled_state_percent": {"I 5p": 95, "O 2p": 2, "H 1s": 1, "N 2p": 1, "C 2p": 1, "the rest": 1}, "shares_of_the_lowest_empty_state_percent": {"C 2p": 47, "N 2p": 28, "H 1s": 18, "the rest": 7}}, "ground_state": {"method": "r²SCAN+rVV10", "program": "our DFT code", "energy_above_hull_meV_per_atom": 91, "magnetic_order": "none"}, "notes_on_the_results": {"notes": ["What a shell has below the lowest energy that is counted, as in the 2s bands of N, O and F, is left out, so its count can be short. That limit may run through a band here, so the marks and centres of N 2p may depend on it."]}, "run_times": {"this_property": ["Our DFT code, r²SCAN+rVV10 single point with density of states (62 atoms, 48 k-points, 392-point k-mesh for the density of states): 2.0 min on 16 vCPUs (AMD EPYC)."]}}